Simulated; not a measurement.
{"formula": "CaMn2Sb2", "space_group": "P-3m1", "property": "band gap", "method": {"name": "HSE06, without phonons or spin–orbit coupling, but for the values that name the coupling", "program": "dft", "known_error": "We have no test on such magnets, and in our tests on 44 magnetic insulators of 3d metals HSE06 missed the measured gap by 0.7 eV on average."}, "notes": ["HSE06's band edges were sought on its k-mesh, at points where the ground state's bands lie at or near their edges, and where its own levels pointed to a narrower gap. So a place that symmetry doesn't fix is usually taken from those bands, and is only rough.", "HSE06 can hold up moments and open a false gap in a compound that is really a metal, as many with one d electron or a mixed valence are.", "That is with the moments along c, and is only an estimate, since a magnet's band edges may be other states in the two methods.", "Coordinates of k are in the reciprocal axes of the conventional cell.", "The remaining notes are on the crystal's structure and ground state.", "A non-collinear magnetic order, of which none was calculated, may be lower.", "r²SCAN+rVV10 can choose the wrong magnetic order, or give one to a crystal that really has none."], "values": {"band_gap_eV": 0.87, "gap_type": "indirect", "valence_top_at": "Γ", "conduction_bottom_at": "M", "least_direct_gap_eV": 1.94, "least_direct_gap_at": "near k = (0.07, 0, 0)", "band_gap_with_spin_orbit_eV": 0.74}, "structure": {"cell": {"a": 4.499, "c": 7.406}, "sites": [["Ca", "1a", 0, 0, 0], ["Mn", "2d", "1/3", "2/3", 0.3807], ["Sb", "2d", "1/3", "2/3", 0.7467]], "relaxed_in": "r²SCAN+rVV10", "starting_structure": "a calculated one from the Materials Project"}, "ground_state": {"method": "r²SCAN+rVV10", "program": "dft", "energy_above_hull_meV_per_atom": 0, "band_gap_eV": 0.37, "band_gap_with_spin_orbit_eV": 0.24, "magnetic_order": "antiferromagnetic"}, "notes_on_the_results": {"notes": ["The gap with spin–orbit coupling is HSE06's, less the 0.13 eV that the coupling takes from the gap in r²SCAN+rVV10 on this structure."]}, "run_times": {"this_property": ["HSE06 single point with band energies (5 atoms, 75 k-points, bands at 2 k-points, spin-polarised): 34 s on 16 vCPUs (AMD EPYC).", "HSE06 single point (5 atoms, 75 k-points, spin-polarised): 36 s on 16 vCPUs (AMD EPYC).", "Together these used 19 vCPU-minutes."]}}